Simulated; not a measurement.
{"formula": "LiMgGaF6", "space_group": "P4_2nm", "property": "electric field gradients and quadrupole couplings", "method": {"name": "r²SCAN", "program": "dft", "known_error": "In our tests on 74 crystals, 83 quadrupole couplings of various elements lay typically 10% from the measured ones, and within 25% four times in five, though small ones can be far off."}, "notes": ["The gradients are for atoms at rest. Vzz is the tensor's principal value of largest size. A coupling is the size of eQVzz/h, for the isotope's tabulated quadrupole moment Q (Stone, IAEA, INDC(NDS)-0833, 2021). A site's number counts its element's sites in the structure's order.", "The remaining notes are on the crystal's structure and ground state.", "The gap of a halide in r²SCAN is typically 25 to 35% too narrow, by our tests."], "caution": "Some of these results are doubtful; see the notes after them.", "values": {"sites": {"Li": {"Vzz_1e21_V_per_m2": -0.049, "asymmetry": 0.98, "isotope": "7Li", "quadrupole_coupling_size_MHz": 0.047, "highest_NQR_line_MHz": 0.027}, "Mg": {"Vzz_1e21_V_per_m2": 0.53, "asymmetry": 0.3, "isotope": "25Mg", "quadrupole_coupling_size_MHz": 2.57, "highest_NQR_line_MHz": 0.759}, "Ga": {"Vzz_1e21_V_per_m2": -1.64, "asymmetry": 0.92, "Vzz_axis": "along c", "isotope": "69Ga", "quadrupole_coupling_size_MHz": 6.8, "highest_NQR_line_MHz": 3.85}, "F1": {"Vzz_1e21_V_per_m2": 8.24, "asymmetry": 0.72}, "F2": {"Vzz_1e21_V_per_m2": 9.09, "asymmetry": 0.51}, "F3": {"Vzz_1e21_V_per_m2": 9.58, "asymmetry": 0.47}}}, "structure": {"cell": {"a": 4.594, "c": 8.95}, "sites": [["Li", "2a", 0, 0, 0], ["Mg", "2a", 0, 0, 0.3302], ["Ga", "2a", 0, 0, 0.6666], ["F", "4c", 0.1915, 0.1915, 0.5059], ["F", "4c", 0.1959, 0.1959, 0.8231], ["F", "4c", 0.208, 0.208, 0.1688]], "relaxed_in": "r²SCAN", "starting_structure": "a calculated one from the Alexandria database"}, "ground_state": {"method": "r²SCAN", "program": "dft", "energy_above_hull_meV_per_atom": 0, "magnetic_order": "none"}, "notes_on_the_results": {"notes": ["By Löwdin's projections, Ga's p orbital along the axis of Vzz holds 0.39 electrons, and the two across it 0.37 each on average. These counts move charge from anions to cations, so they compare only between sites with like neighbours, and to about 0.03 electron. In our tests an imbalance of under 0.2 electron followed the gradient poorly.", "Where the asymmetry is near 1, Vzz's sign and axis say little."]}, "run_times": {"this_property": ["r²SCAN single point with electric field gradients (18 atoms, 192 k-points): 37 s on 4 vCPUs (Intel Xeon).", "r²SCAN single point (18 atoms, 192 k-points): 32 s on 4 vCPUs (Intel Xeon).", "Together these used 4.6 vCPU-minutes."]}}